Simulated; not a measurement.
{"formula": "CuNiSbS3", "space_group": "P2_12_12_1", "property": "band gap", "method": {"name": "HSE06, without phonons or spin–orbit coupling, but for the values that name the coupling", "program": "dft", "known_error": "In our tests on eight compounds of Cr, Fe, Co or Ni without moments, HSE06's gap was always wider than the measured one, by 0.5 to 2.3 eV, about as much as it lay above plain r²SCAN's."}, "notes": ["HSE06's band edges were sought on its k-mesh, at points where the ground state's bands lie at or near their edges, and where its own levels pointed to a narrower gap. So a place that symmetry doesn't fix is usually taken from those bands, and is only rough.", "The change that spin–orbit coupling makes to the gap is from HSE06 made self-consistent with it.", "Coordinates of k are in the reciprocal axes of the conventional cell."], "structure": {"cell": {"a": 4.907, "b": 7.44, "c": 12.326}, "sites": [["Cu", "4a", 0.0201, 0.1209, 0.4366], ["Ni", "4a", 0.0081, 0.6291, 0.7488], ["Sb", "4a", 0.0458, 0.1275, 0.1331], ["S", "4a", 0.2146, 0.1253, 0.9094], ["S", "4a", 0.223, 0.6296, 0.9075], ["S", "4a", 0.2191, 0.3768, 0.7045]], "relaxed_in": "r²SCAN", "starting_structure": "a calculated one from the Materials Project"}, "values": {"band_gap_eV": 1.42, "gap_type": "direct", "valence_top_at": "near k = (0.33, 0, 0)", "conduction_bottom_at": "near k = (0.33, 0, 0)", "least_direct_gap_eV": 1.42, "band_gap_with_spin_orbit_eV": 1.4, "least_direct_gap_with_spin_orbit_eV": 1.4}, "ground_state": {"method": "r²SCAN", "program": "dft", "energy_above_hull_meV_per_atom": 0, "band_gap_eV": 0.5, "band_gap_with_spin_orbit_eV": 0.48, "magnetic_order": "none"}, "run_times": {"this_property": ["HSE06 single point with band energies (24 atoms, 54 k-points, bands at 5 k-points): 1.7 min on 32 vCPUs (AMD EPYC).", "HSE06 single point with band energies (24 atoms, 18 k-points, bands at 1 k-point): 61 s on 16 vCPUs (AMD EPYC).", "HSE06+SOC single point with band energies (24 atoms, 18 k-points, bands at 1 k-point): 12 min on 16 vCPUs (AMD EPYC).", "Together these used 4.3 vCPU-hours."]}}